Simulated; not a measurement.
{"formula": "Mg2Pd2Au", "space_group": "Cmc2_1", "property": "Bader charges", "method": {"name": "r²SCAN, with Bader's analysis of the density", "program": "our DFT code", "known_error": "In our tests on over 100 crystals, our DFT code's and VASP's mean charges of an element differed by 0.01 e in the median, and by about 0.3 e at most, in perchlorates, where our DFT code's match a calculation with all the electrons."}, "notes": ["Sites are numbered by element in the order of the structure's list, and are given only where an element's atoms differ by 0.05 e or more.", "A Bader charge is not an oxidation state: in a salt it's usually smaller, and in an alloy it also counts how the atoms share the space.", "Our own script averages the atoms' charges, and gives any maximum of the density on a bond between two like atoms of a non-metal or metalloid to those atoms.", "Electrons between the atoms, as in an electride, count as an atom's unless the density has a maximum there.", "The values leave out spin–orbit coupling."], "structure": {"cell": {"a": 4.269, "b": 13.875, "c": 5.501}, "sites": [["Mg", "4a", 0, 0.0832, 0], ["Mg", "4a", 0, 0.2968, 0.2034], ["Pd", "4a", 0, 0.3137, 0.6907], ["Pd", "4a", 0, 0.4895, 0.266], ["Au", "4a", 0, 0.1144, 0.491]], "relaxed_in": "r²SCAN", "starting_structure": "a calculated one from the Alexandria database"}, "values": {"mean_charges_e": {"Mg": 1.59, "Pd": -0.98, "Au": -1.22}, "charges_of_unlike_sites_e": {"Pd1": -1.21, "Pd2": -0.75}, "mean_basin_volumes_Å3": {"Mg": 5.6, "Pd": 22.5, "Au": 25.1}}, "ground_state": {"method": "r²SCAN", "program": "our DFT code", "energy_above_hull_meV_per_atom": 58, "magnetic_order": "none"}, "run_times": {"this_property": ["Our DFT code, r²SCAN single point with Bader charges (10 atoms, 576 k-points): 87 s on 4 vCPUs (Intel Xeon)."]}}